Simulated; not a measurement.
{"formula": "Na2AuAs", "space_group": "Cmcm", "property": "infrared spectrum", "method": {"name": "r²SCAN, from the harmonic vibrations at Γ and the Born charges", "program": "dft", "known_error": "In our tests of r²SCAN on 200 measured infrared and Raman lines of 41 crystals, half of the frequencies were within 1.6% and nine in ten within 7%, soft ones worst, but no intensity was compared with a measurement."}, "notes": ["By symmetry, the optical modes are 3Ag + 3B1g + B2g + 2B3g, seen in Raman spectra alone; 3B1u + 4B2u + 3B3u, seen in infrared spectra alone; and 2Au, seen in neither.", "Only a few kinds of bond are examined in naming a mode's motion, so it may also stretch others.", "The lines are at their harmonic, transverse frequencies. Stability away from Γ wasn't calculated. Intensities are areas, averaged over directions and for a mole of the formula as it's written. A relative one has the largest as 100, and is null where symmetry forbids the line. Brackets give the direction of the field that is absorbed. Only the main shares of the kinetic energy are given.", "The values leave out spin–orbit coupling.", "The remaining notes are on the crystal's structure and ground state.", "With spin–orbit coupling a gap in r²SCAN is usually too narrow, so it needn't be nearer the real one than the gap without."], "structure": {"cell": {"a": 8.792, "b": 7.092, "c": 5.755}, "sites": [["Na", "8g", 0.1792, 0.3464, 0.25], ["Au", "4a", 0, 0, 0], ["As", "4c", 0, 0.71, 0.25]], "relaxed_in": "r²SCAN", "starting_structure": "a calculated one from the Materials Project"}, "values": {"infrared_active_lines": 10, "strongest_line_cm-1": 168, "its_intensity_km_per_mol": 190, "total_intensity_km_per_mol": 720, "highest_polar_longitudinal_frequency_cm-1": 247, "lines": [{"frequency_cm-1": 48, "symmetry": "Au", "relative_intensity": null, "raman_active": false, "kinetic_energy": "Au 96%"}, {"frequency_cm-1": 56, "symmetry": "B1u (∥ c)", "relative_intensity": 0, "raman_active": false, "kinetic_energy": "Au 82%, As 17%"}, {"frequency_cm-1": 73, "symmetry": "B1u (∥ c)", "relative_intensity": 56, "raman_active": false, "kinetic_energy": "Na 84%, Au 15%"}, {"frequency_cm-1": 82, "symmetry": "B1g", "relative_intensity": null, "raman_active": true, "kinetic_energy": "As 70%, Na 30%"}, {"frequency_cm-1": 83, "symmetry": "B3u (∥ a)", "relative_intensity": 4, "raman_active": false, "kinetic_energy": "As 39%, Au 37%, Na 24%"}, {"frequency_cm-1": 98, "symmetry": "Au", "relative_intensity": null, "raman_active": false, "kinetic_energy": "Na 96%"}, {"frequency_cm-1": 101, "symmetry": "B2u (∥ b)", "relative_intensity": 0, "raman_active": false, "kinetic_energy": "Au 77%"}, {"frequency_cm-1": 120, "symmetry": "B2u (∥ b)", "relative_intensity": 75, "raman_active": false, "kinetic_energy": "Na 80%"}, {"frequency_cm-1": 121, "symmetry": "B2g", "relative_intensity": null, "raman_active": true, "kinetic_energy": "Na 100%"}, {"frequency_cm-1": 122, "symmetry": "B1g", "relative_intensity": null, "raman_active": true, "kinetic_energy": "Na 90%"}, {"frequency_cm-1": 126, "symmetry": "Ag", "relative_intensity": null, "raman_active": true, "kinetic_energy": "Na 98%"}, {"frequency_cm-1": 139, "symmetry": "B3u (∥ a)", "relative_intensity": 30, "raman_active": false, "kinetic_energy": "Na 92%"}, {"frequency_cm-1": 145, "symmetry": "B3g", "relative_intensity": null, "raman_active": true, "kinetic_energy": "As 92%"}, {"frequency_cm-1": 160, "symmetry": "B3g", "relative_intensity": null, "raman_active": true, "kinetic_energy": "Na 92%"}, {"frequency_cm-1": 168, "symmetry": "B1u (∥ c)", "relative_intensity": 100, "raman_active": false, "kinetic_energy": "As 58%, Au 41%", "motion": "stretches Au–As"}, {"frequency_cm-1": 176, "symmetry": "B2u (∥ b)", "relative_intensity": 9, "raman_active": false, "kinetic_energy": "Na 73%, Au 21%"}, {"frequency_cm-1": 182, "symmetry": "B1g", "relative_intensity": null, "raman_active": true, "kinetic_energy": "Na 81%, As 19%"}, {"frequency_cm-1": 183, "symmetry": "Ag", "relative_intensity": null, "raman_active": true, "kinetic_energy": "Na 63%, As 37%"}, {"frequency_cm-1": 188, "symmetry": "B3u (∥ a)", "relative_intensity": 52, "raman_active": false, "kinetic_energy": "Na 70%, As 30%"}, {"frequency_cm-1": 227, "symmetry": "Ag", "relative_intensity": null, "raman_active": true, "kinetic_energy": "As 61%, Na 39%", "motion": "stretches Au–As"}, {"frequency_cm-1": 232, "symmetry": "B2u (∥ b)", "relative_intensity": 54, "raman_active": false, "kinetic_energy": "As 49%, Au 28%, Na 23%", "motion": "stretches Au–As"}]}, "ground_state": {"method": "r²SCAN", "program": "dft", "energy_above_hull_meV_per_atom": 0, "magnetic_order": "none"}, "notes_on_the_results": {"notes": ["The Born charges, as means over directions and each element's atoms, are 1.17 for Na, 0.34 for Au and −2.69 for As. A line's dipole needn't follow from the mean Born charges, since their principal values run from −0.87 to 2.73 for Au and from −3.27 to −1.59 for As.", "The remaining notes are on the crystal's structure and ground state.", "At its size, the gap in r²SCAN is typically 20 to 40% too narrow, by our tests, and can be under half the real one."]}, "run_times": {"this_property": ["r²SCAN DFPT Γ-point phonons, permittivity and Born charges with their ground state (8 atoms, 240 k-points, further k-points of its own for the field's response): 2.4 min on 16 vCPUs (Intel Xeon)."]}}